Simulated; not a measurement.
{"formula": "GdAl0.25Sc0.75O3", "space_group": "Pnma", "property": "random alloy", "of": {"alloy": "GdAl1-xScxO3", "x": 0.75}, "method": {"name": "r²SCAN on a special quasirandom cell of 80 atoms, at 0 K and without the entropy of mixing; the gap is HSE06's without spin–orbit coupling, from that cell's highest filled level to its lowest empty one", "program": "The DFT code, and icet 4.0 for the arrangement"}, "notes": ["The gap is that of one small arrangement, whose outermost levels may lie on a few atoms, so it can differ in a larger cell.", "In our tests two codes' mixing energies differed by up to 1.3 meV per atom, which here would be 0.03 eV in the interaction parameter.", "r²SCAN can choose the wrong magnetic order for an end member, or give one to a crystal that really has none.", "The cell holds only 4 Al atoms, so it is a rough stand-in for a random alloy.", "The distances are means over each shared site's 6 nearest atoms.", "Our list of phases has no other structure of this formula, so none was compared."], "values": {"band_gap_eV": 6.25, "mixing_energy_meV_per_atom": 19.0, "interaction_parameter_eV_per_shared_site": 0.507, "formation_energy_eV_per_atom": -3.726, "net_spin_moment_μB_per_atom": 0.0, "mean_sizes_of_spin_moments_in_atomic_spheres_μB": {"Gd": 6.85}, "density_g_per_cm3": 6.8, "volume_Å3_per_atom": 12.0, "volume_above_vegards_law_percent": 0.4, "mean_nearest_neighbour_distances_Å": {"Al–O": 1.96, "Sc–O": 2.09}}, "structure": {"cell": {"a": 5.67, "b": 7.81, "c": 5.419}, "sites": [["Gd", "4c", 0.0598, 0.25, 0.4836], [{"Al": 0.25, "Sc": 0.75}, "4a", 0, 0, 0], ["O", "4c", 0.4577, 0.25, 0.6117], ["O", "8d", 0.1977, 0.5583, 0.6965]], "relaxed_in": "r²SCAN", "starting_structure": "one between the relaxed GdAlO3 and GdScO3, both begun in the structure of GdAlO3, which is a measured one from the Crystallography Open Database"}, "ground_state": {"method": "r²SCAN", "program": "dft", "energy_above_hull_meV_per_atom": 22}, "notes_on_the_results": {"notes": ["The cell's spins were started in the antiferromagnetic order that was found for GdScO3. No other start was tried, so a lower state may exist, and a real alloy's spins may be disordered. The mixing energy is taken from each end member's own lowest state, which for GdAlO3 is antiferromagnetic.", "The structure is the supercell's average, in GdAlO3's symmetry, and the atoms lie up to 0.19 Å from its sites. A learned potential took the relaxation's first steps, and DFT finished it.", "The formation energy is relative to ferromagnetic hcp Gd, fcc Al, hcp Sc (ferromagnetic in r²SCAN, unlike the real metal; the moments lower it by about 40 meV per atom) and O₂ molecules."], "on_the_method": {"known_error": "In our tests on 19 crystals other than halides to which it gave over 6 eV, HSE06 missed the measured gap, mostly an edge of absorption, by 0.65 eV on average, and was usually too narrow."}}, "run_times": {"this_property": ["r²SCAN single point, 23 runs (20 atoms, spin-polarised): from 13 s (54 k-points, light settings) to 69 s (200 k-points) on 4 vCPUs, summing to 9.2 min.", "r²SCAN single point, 22 runs (spin-polarised): from 7 s (40 atoms, 3×3×3 k-mesh, light settings) to 4.3 min (80 atoms, 48 k-points) on 16 vCPUs (AMD EPYC), summing to 10 min.", "r²SCAN relaxation, 4 runs (spin-polarised): from 8 s (20 atoms, 54 k-points, 6 steps) to 2.4 min (80 atoms, 12 k-points, 5 steps) on 16 vCPUs (AMD EPYC), summing to 3.1 min.", "r²SCAN single point with band energies, 5 runs (spin-polarised): from 27 s (20 atoms, 150 k-points, bands at 4 k-points) to 8.4 min (80 atoms, 48 k-points, bands at 36 k-points) on 16 vCPUs (AMD EPYC), summing to 16 min.", "r²SCAN single point with band energies, 2 runs (20 atoms, 200 k-points, spin-polarised): 1.7 min (bands at 22 k-points) and 2.5 min (bands at 18 k-points) on 4 vCPUs (Intel Xeon Platinum 8488C).", "The learned potential PET-OMat, first guess at the structure, which DFT may not use (20 atoms): 7 s on 4 vCPUs (Intel Xeon).", "The learned potential PET-OMat, relaxations of the shaken end members, with the choice of their supercell (80 atoms): 28 s on 4 vCPUs (Intel Xeon).", "icet and the learned potential PET-OMat, search for a special quasirandom structure, and its relaxation to start DFT from (80 atoms): 32 s on 4 vCPUs (Intel Xeon).", "HSE06 single point (80 atoms, 8 k-points, spin-polarised): 3.2 min on 32 vCPUs (AMD EPYC).", "Together these used 10 vCPU-hours.", "Its runs, timed or not, include those on its pure end members."]}}